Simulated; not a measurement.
{"formula": "Sc3Pd", "space_group": "Cmcm", "property": "relaxed structure and formation energy", "method": {"name": "r²SCAN", "program": "dft", "known_error": "On alloys and other crystals with few anions or none in our tests, it missed measured formation enthalpies by 0.05 eV per atom and volumes by 1.5% on average. Its competing phases and elements may have used any of our builds. Put on one zero, their energies agreed within 0.13 meV per atom in nine of ten, but about one magnetic run in fifty ended in another state."}, "notes": ["A learned potential took the relaxation's first steps, and DFT finished it. No distortion of lower symmetry was looked for, except any that an order of spins or orbitals brings, so the crystal may be unstable against one.", "The hull is built from a list of measured and predicted phases of these elements, in the same method. Most of those were relaxed by a learned potential and then loosely by DFT, which in a few left the potential's cell as it was.", "In our tests the cohesive energies of 22 transition metals missed by 0.4 eV per atom on average, and a compound carries its elements' errors in proportion.", "The states at the Fermi level are averaged over about 0.1 eV.", "A label such as Sc1 counts that element's sites, in the structure's order.", "The formation energy is relative to hcp Sc (ferromagnetic in r²SCAN, unlike the real metal; the moments lower that metal by about 40 meV per Sc atom) and fcc Pd (ferromagnetic in r²SCAN, unlike the real metal; the moments lower that metal by about 10 meV per Pd atom).", "r²SCAN can give a metal moments that are too large, or that the real one lacks, and can choose the wrong order."], "caution": "Some of these results are doubtful; see the notes after them.", "structure": {"cell": {"a": 3.409, "b": 11.577, "c": 8.879}, "sites": [["Sc", "4c", 0, 0.062, 0.25], ["Sc", "8f", 0, 0.3651, 0.0604], ["Pd", "4c", 0, 0.7548, 0.25]], "relaxed_in": "r²SCAN", "before_relaxation": {"source": "a calculated one from the Alexandria database", "space_group": "Cmcm", "cell": {"a": 3.483, "b": 11.597, "c": 8.573}, "sites": [["Sc", "4c", 0, 0.0533, 0.25], ["Sc", "8f", 0, 0.3678, 0.0564], ["Pd", "4c", 0, 0.7535, 0.25]]}}, "values": {"formation_energy_eV_per_atom": -0.455, "energy_above_hull_meV_per_atom": 41, "cohesive_energy_eV_per_atom": 4.5, "band_gap_eV": 0.0, "states_at_fermi_level_per_eV_per_atom": 0.85, "unenhanced_sommerfeld_coefficient_mJ_per_K2_per_mol_of_atoms": 2.0, "density_g_per_cm3": 4.57, "volume_Å3_per_atom": 21.91, "magnetic_order": "ferromagnetic", "kind_of_order_is_decided_in_this_method": false, "net_moment_μB_per_formula_unit": 1.54, "dimensions_of_bonding": 3, "is_polar": false, "nearest_neighbours_Å": {"Sc–Pd": 2.72}, "neighbours": {"Sc1": "2 Pd at 2.81 Å (75° apart) and 10 Sc (4 at 3.31, 4 at 3.35 and 2 at 3.41 Å)", "Sc2": "3 Pd (2 at 2.72 and 1 at 3.09 Å, the nearest two 78° apart) and 10 Sc at 3.30 to 3.41 Å", "Pd": "8 Sc (4 at 2.72, 2 at 2.81 and 2 at 3.09 Å)"}, "shortest_distances_of_other_pairs_Å": {"Pd–Pd": 3.41}, "lowest_mixture_of_other_formulas": [{"formula": "Sc2Pd", "space_group": "Fd-3m", "share_of_atoms": 0.75, "formation_energy_eV_per_atom": -0.662, "structure_is_from": "the Materials Project"}, {"formula": "Sc", "share_of_atoms": 0.25}], "energy_above_that_mixture_meV_per_atom": 41}, "notes_on_the_results": {"notes": ["Another structure of this formula, one built by analogy with a form of Y₃Pd, in space group Pnma, lies 6 meV per atom below the crystal. That structure has a formation energy of −0.461 eV per atom and 21.8 Å³ per atom, and is listed with 16 atoms in its primitive cell. On its own mesh of k-points, that structure's gap is zero in r²SCAN.", "The magnetic order is undecided, since the lowest states are too close to rank with confidence."]}, "run_times": {"relaxation_and_ground_state": ["The learned potential PET-MAD, first guess at the structure, which DFT may not use (8 atoms): 10 s on 4 vCPUs (Intel Xeon).", "r²SCAN single point, 8 runs (8 atoms): from 19 s (180 k-points, light settings) to 88 s (180 k-points, spin-polarised, light settings) on 4 vCPUs (Intel Xeon), summing to 6.7 min.", "r²SCAN single point, 11 runs (spin-polarised): from 9 s (8 atoms, 576 k-points) to 54 s (16 atoms, 288 k-points) on 16 vCPUs, summing to 5.8 min.", "r²SCAN relaxation, 2 runs (288 k-points, spin-polarised): 27 s (16 atoms, 5 steps) and 42 s (8 atoms, 6 steps) on 16 vCPUs.", "r²SCAN single point with band energies (8 atoms, 576 k-points, bands at 242 k-points, spin-polarised): 15 s on 16 vCPUs (AMD EPYC).", "Together these used 2.4 vCPU-hours."]}}